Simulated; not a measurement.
{"material": "amorphous Ca₀.₇Ti₀.₃O₀.₇₉N₀.₃₄ on GaN", "family": "amorphous insulators on GaN and silicon carbide", "design": {"channel": "GaN", "host": "Ca", "guest": "Ti", "share": 0.3, "nitrogen": 0.3}, "what": "band alignment of amorphous Ca₀.₇Ti₀.₃O₀.₇₉N₀.₃₄ on GaN(0001)", "method": "The line-up is the mean of 10 stacks in r²SCAN, and the insulator's edges are the median of 6 vibrating cells in dielectric-dependent PBE0. All were quenched with the learned potential PET-MAD. The channel's edges are HSE06's, with spin–orbit coupling. The code is our DFT code, but for the channel's lattice and spin–orbit shift and the permittivity, which are VASP's. The interfaces are abrupt, with no interlayer. A stack has a gap if r²SCAN gives it over 0.3 eV at its one k-point. The others are averaged in, and the barriers are unsound if they are the majority. The optical permittivity is from r²SCAN in VASP.", "check_against_measurements": {"summary": "Barriers for holes were compared with 18 photoemission values from three groups, mostly of simple oxides on GaN. A change of insulator within one group's values was 0.63 eV off, against 1.03 eV for predicting no change, but among the metal oxides alone it was hardly better than predicting no change. Barriers for electrons failed the same check (1.6 eV off, no better than no change), and oxynitrides, the interface's own dipole and the other properties are unchecked.", "properties": {"barrier for holes": {"bar": "missed, with an error in a change of 0.63 eV, where 0.5 was allowed and predicting no change gives 1.03", "least_change_taken_as_resolved": "0.65 eV"}}, "failed": {"barrier for electrons": "an error in a change of 1.63 eV, against a bar of 0.50 and 1.60 for predicting no change"}}, "known_limit": "Against 12 measured cases on GaN and SiC, ten of this method's conduction edges were within about 0.8 eV, as often high as low. MgO's was about 3 eV too low, and that of an oxide of Al and Ti 1.5 eV too high. So a change in the barrier for electrons between insulators was no better than predicting none.", "caveats": ["By our own rule, a cell is partly crystallised if its cations' strongest Bragg peak is over half a perfect crystal's. Glassy ones have 0.15 to 0.4 of it, and some lie between.", "The hybrid's gaps of these glasses can miss those of real films by about 2 eV either way. Silica's is 9.9 eV against a measured 8.9 (Afanas'ev and Stesmans, 2000), and MgO's barriers on GaN are 2.3 eV for holes and 0.1 for electrons, against a measured 1.2 and 2.8 (Supardan and colleagues, 2019)."], "percent_of_stacks_with_a_gap": 90.0, "channel_gap_ev": 3.154, "values": {"electron_barrier_ev": 1.096, "hole_barrier_ev": -0.084, "insulator_gap_ev": 4.167, "density_g_cm3": 2.986, "optical_permittivity": 3.978}, "standard_errors_of_sampling": {"electron_barrier_ev": 0.173, "hole_barrier_ev": 0.168, "insulator_gap_ev": 0.099, "density_g_cm3": 0.039, "optical_permittivity": 0.058}, "partly_crystallised_but_counted_with_the_rest": {"stacks": "0 of 10", "cells_of_the_glass": "0 of 6"}, "definitions": "The barrier for holes is the channel's valence edge less the insulator's, and that for electrons is the insulator's conduction edge less the channel's. By our own rule, the glass's valence edge passes over one filled level for every 20 anions, which in oxides usually puts it 0.2 to 0.7 eV under the highest, and with nitrogen can put it further. Its conduction edge passes over up to as many empty levels that are spread over fewer than ten atoms.", "run_times": ["r²SCAN and HSE06 on the channel's crystal in our DFT code (4 atoms): 11 s on 16 vCPUs (Intel Xeon).", "melt, quench and vibrations of the glass with PET-MAD, 6 runs (113 atoms): 1,078 to 2,360 s each on 4 vCPUs (AMD EPYC, Intel Xeon).", "r²SCAN relaxation of the glass in our DFT code, 6 runs (113 atoms): 235 to 1,041 s each on 16 vCPUs (Intel Xeon).", "levels of the glass in our DFT code, once with HSE06 and twice with dielectric-dependent PBE0, 6 runs (113 atoms): 518 to 811 s each on 16 vCPUs (Intel Xeon).", "melt and quench of the insulator on the channel with PET-MAD, 10 runs (297 atoms): 573 to 1,589 s each on 16 vCPUs (AMD EPYC, Intel Xeon).", "r²SCAN relaxation of the stack in our DFT code, 10 runs (387 atoms): 512 to 1,452 s each on 16 vCPUs (Intel Xeon)."]}